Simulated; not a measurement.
{"title": "A matched pair for the selective deposition of Co: CCTBA, with BuSH as the inhibitor, on Cu(111) and on SiO₂", "precursor": "CCTBA [dicobalt hexacarbonyl tert-butylacetylene]", "inhibitor": "BuSH [butanethiol]", "co-reactant": "H₂ [hydrogen]", "series": ["Selective deposition: CCTBA [dicobalt hexacarbonyl tert-butylacetylene], after BuSH [butanethiol], on two surfaces. The first is each member in turn, and the second is amorphous SiO₂ with 4.1 OH per nm²", "Selective deposition: each precursor, after BuSH [butanethiol], on two surfaces. The first is bare Cu(111), and the second is amorphous SiO₂ with 4.1 OH per nm²"], "method": "Plane-wave PAW DFT, on periodic slabs. Learned potentials quenched any glass and proposed the poses and paths, and r²SCAN+rVV10 refined the lowest, so it gives the structures, bond lengths and charges. The other functionals' energies are single points on those structures, with hybrids only where the slab has a gap. A lower pose or path may exist, and only a few sorts of first reaction were searched. On a layer those were up to three sorts at what is left of the surface, and one attack on the inhibitor.", "known_errors": "Such calculations failed our test of whether they predict a measured selectivity. A kinetic rule, which we fixed beforehand, turned their energies into a call of growth on one surface, on the other, or with no selectivity. It was right for 22 of 50 published cases (44%), where always saying “no selectivity” is right for 25. Of the 25 selective cases it got 6 and had 3 backwards, and it called 9 of the other 25 selective. Where all the functionals agreed it was right for 19 of 38. On 24 further cases it got 11, as does that same guess. This tests the slabs, the energies and that rule together, and says nothing of any one energy's accuracy. The simpler comparisons of rates that are given here weren't tested themselves, and neither they nor the methods' agreement should be read as a forecast of whether or where a film grows. Each surface is one small, ideal patch, which is taken to stay as it is. A rate is that of the most reactive site that was found, however scarce, so a face with few such sites can seem as reactive as one with many. Steps, grain boundaries, dirt, later reactions, the precursor's decomposition in the gas and the growth of nuclei are left out, so a ratio of first steps' rates isn't a film's selectivity. This method's transition states missed our check against measurements: r²SCAN+rVV10 put 18 of 19, mostly of small molecules on silicon and metals, lower against the gas than experiments do, and was off by 0.38 eV on average (76% of their mean size, or 3.7 decades in a rate at 250 °C), and rev-vdW-DF2 by 0.30 eV (59%). A second check judged r²SCAN+rVV10's mean errors by pass marks that we fixed beforehand. Its measurements are mostly of small molecules, and its desorptions mostly of weakly bound ones, near 200 K. The 55 free-energy barriers to desorption from metals were 22% off, mostly too high, which passes, but is no better than guessing one value for all (rev-vdW-DF2 was 30% off, mostly too low, and misses). Without Au and Ag r²SCAN+rVV10's error is 32%, which would miss. The 31 on bare oxides and graphite were 18% off, which passes (rev-vdW-DF2 was 29% off, and misses). The 20 prefactors of desorption were 1.5 decades off, mostly too high, which only just passes, but is no better than guessing one value for all. The 16 free-energy barriers to a first reaction on metals were 26% off, mostly too low, which misses (rev-vdW-DF2 was 26% off, mostly too low, and misses). The 14 free-energy barriers to a layer's decomposition on metals were 51% off, mostly too high, which misses, and is no better than guessing one value for all (rev-vdW-DF2 was 50% off, and misses). The worst was four times too high, in a perfect layer that left its fragments no free site, and 3 more layers gave no value. The 10 chances that a precursor reacts at a collision were 4.2 decades off, too high in 8, which misses, and is no better than guessing one value for all (rev-vdW-DF2 was 4.0 decades off, too high in 8, and misses). About half of those references are our estimates from the dose that saturates a face, whereas the calculation is for its best site. The 12 chances that H₂ or CH₄ reacts at a collision with a metal were 1.6 decades off, too high in 12, which passes (rev-vdW-DF2 was 1.0 decades off, too high in 10, and passes). The 43 full layers' densities were 27% off, which misses. On metals the outcome was right for 42 of 43 molecules that react on heating, and 18 of 27 that leave whole, which misses. Another 5 of its slowest cases hadn't ended. No rate was checked for a precursor of Mo, Ru or Hf, on a native oxide, or for any precursor on a layer. The SiO₂ slab isn't in its lowest form. The values here count from the slab as it was prepared, unless they say otherwise.", "definitions": "Energies are electronic ones, in eV, with no zero-point term. A binding energy, a top and a reaction energy count from the surface and the molecule apart, and are negative where they lie lower. A reaction's top is its highest saddle, or what stands in for one, and its products may lie higher still. Its barrier is that top above the whole molecule's bound state, as it's given. No barrier was searched between that state and the gas or a path's start, so the desorption barrier is taken as the binding's size. A reaction's values are those of the site where its path was followed, and its product may lie lower at another. A table of the fastest reaction's rates takes each method's own fastest at each temperature. But on a layer each reaction's way in from the gas was followed too, and gives the top where it's the harder step. A layer's loss counts from the intact layer, with any co-reactant apart. It's that of one of the better-held molecules, so a weaker one may go sooner, and the last ones later. A method that has no value for it is given r²SCAN+rVV10's in the fates. Those and the uptakes are a freshly dosed layer's, before any co-reactant. A star marks what is bound to the surface, and ·H a molecule or ligand that has taken up a hydrogen.", "rates": {"about": "Rates are by transition-state theory, from each named method's energies on r²SCAN+rVV10's structures, with a value for each temperature. The spread is the range of the methods' logarithms. rev-vdW-DF2 and optB88-vdW are close kin, so their agreement shows little. Gases are ideal, with their translation, rigid rotation, symmetry number and spin. Calculated vibrations are r²SCAN+rVV10's harmonic ones, of the whole molecule and of the surface's light atoms that it engages. A small imaginary one counts as real, and any under 50 cm⁻¹ is raised to that. Estimated vibrations come from a rule of ours, which turns a gas's rigid motions into soft vibrations and is fitted to calculated ones, so their prefactors are only typical ones. On 919 calculated states, most of them outside that fit, it misses the free energy's thermal part by 12% on average (about 13-fold in a rate at 280 °C), and by far more with bulky ligands, so it's shifted to match a like calculated state where there is one. For a bulky precursor that is bonded or reacting on an insulator's layer, that shift instead comes from fits of ours to how tightly its structure is held, made on about 4,000 calculated states. With each face left out in turn, they miss those states' thermal part by 5% on average (about threefold in a rate at 250 °C). They're less sure in the most crowded states, and at a top that is no saddle. On a conductor's layer the same fits are used, and are less sure, since they were made on insulators. They're corrected there by half of their mean miss on the clean face, for that precursor or else for others. Every site is taken to cover 0.2 nm², to match the calculated one, to ignore its neighbours and to trap each molecule that strikes it while it's empty. Desorption follows from that by detailed balance. “At once” marks a constant over kT/h, about 10¹³ s⁻¹, where this theory fails and no spread is given. A reaction's rate is how fast an unreacted site is converted for good, if that were its only reaction. A product can fall back until its by-product leaves, or until a further step uses it up, which is assumed to take a second. Only the time that a site spends unreacted is counted, so a rate can exceed that step's. A layer's group that leaves as a molecule counts as lost only once it's in the gas. An H atom that splits off an arriving molecule on a metal is assumed not to return. The rate includes the wait for a molecule, so it can't exceed the collisions, and methods that all reach that limit may still differ on the barrier. Tunnelling, other conformers and a weakly bound molecule's free gliding are left out, so the spread isn't the whole error. These are single steps on an ideal face, and not rates of growth.", "celsius": [150, 250, 350], "pressures_Pa": {"precursor": 10, "inhibitor": 100, "co-reactant": 100}}, "surfaces": {"Cu(111)": {"is": "bare Cu(111)", "work_function_eV": {"r²SCAN+rVV10": 4.94}}, "SiO₂": {"is": "amorphous SiO₂ with 4.1 OH per nm²", "note": "This is one patch of 1.5 nm² of one glass, whose sites differ from each other and from other patches'. It has strained small rings, and hollows about 5 Å deep.", "slab's_band_edges_from_the_vacuum_eV": {"r²SCAN+rVV10": {"highest_filled": -8.15, "lowest_empty": -1.93}, "HSE06-D3(BJ)": {"highest_filled": -9.09, "lowest_empty": -1.75}}}}, "precursor_on_the_clean_surfaces": {"SiO₂": {"cell": "1.45 nm², 101 atoms before the gas, 1×1 k-points and 540 eV", "whole_molecule": {"held_by": "2 hydrogen bonds between its O and the face's H", "shortest_distances_Å": {"its O to the face's H": 2.08}, "bader_charge_of_the_bound_molecule_e": 0.0, "binding_energy_eV": {"r²SCAN+rVV10": -1.11, "rev-vdW-DF2": -0.89, "optB88-vdW": -1.36, "HSE06-D3(BJ)": -1.17, "ωB97M-V": -1.16, "spread": "0.47 eV (42%)"}, "vibrations": "calculated", "desorption": {"log10_prefactor_per_second_at_250_C": 19.5, "log10_rate_constant_per_second": {"r²SCAN+rVV10": [7.7, 9.9, 11.5], "rev-vdW-DF2": [10.2, 12.0, "at once"], "optB88-vdW": [4.7, 7.5, 9.4], "HSE06-D3(BJ)": [7.0, 9.4, 11.0], "ωB97M-V": [7.1, 9.5, 11.1], "spread": [5.5, 4.5, null]}}}, "fastest_reaction_by_r²SCAN+rVV10_at_250_C": {"equation": "CCTBA → Co₂(CO)₅(C₆H₁₀)* + CO", "doubts": ["Its top is the highest structure on the lowest way through all that DFT's search calculated, and may be no true saddle.", "Some of these results are doubtful; see the notes after them."], "sort": "loss of its CO to the gas", "lengths_at_its_top_Å": {"Co–C, parting": 3.62, "Co–O, forming": 3.87}, "reaction_energy_with_the_by_product_in_the_gas_eV": {"r²SCAN+rVV10": 0.64, "rev-vdW-DF2": 0.72, "optB88-vdW": 0.42, "HSE06-D3(BJ)": 0.54, "ωB97M-V": 0.4, "spread": "0.32 eV (50%)"}, "the_same_with_the_product_settled_to_a_lower_form_which_the_rates_do_not_use_eV": {"r²SCAN+rVV10": 0.29, "rev-vdW-DF2": 0.41, "optB88-vdW": -0.07, "HSE06-D3(BJ)": 0.12, "ωB97M-V": -0.03, "spread": "0.48 eV (166%)"}, "desorption_barrier_of_the_by_product_eV": {"r²SCAN+rVV10": 0.25, "rev-vdW-DF2": 0.21, "optB88-vdW": 0.34, "HSE06-D3(BJ)": 0.27, "ωB97M-V": 0.27, "spread": "0.13 eV (52%)"}, "vibrations": "calculated and estimated", "log10_prefactor_per_second_at_250_C": 15.2, "notes_on_the_results": {"doubts": ["An approximate top stands in for its transition state, so its rate is rough.", "Its top has no imaginary vibration among the atoms that were moved, so it's very flat, or needs more of the face to move."]}}, "other_reactions": [{"equation": "O–H* + CCTBA → O–Co₂(CO)₆(C₆H₁₀·H)*", "r²SCAN+rVV10": {"reaction_energy_eV": -0.41}, "notes_on_the_results": {"doubts": ["At 250 °C its product mostly falls back."]}}]}}, "inhibitor_on_the_clean_surfaces": {"Cu(111)": {"cell": "0.88 nm², 64 atoms before the gas, 4×4 k-points and 510 eV", "whole_molecule": {"held_by": "1 bond between its S and the face's Cu", "shortest_distances_Å": {"its S to the face's Cu": 2.34}, "bader_charge_of_the_bound_molecule_e": 0.05, "binding_energy_eV": {"r²SCAN+rVV10": -1.14, "rev-vdW-DF2": -0.9, "optB88-vdW": -1.0, "spread": "0.24 eV (21%)"}, "vibrations": "calculated", "desorption": {"log10_prefactor_per_second_at_250_C": 17.3, "log10_rate_constant_per_second": {"r²SCAN+rVV10": [4.6, 7.0, 8.7], "rev-vdW-DF2": [7.4, 9.3, 10.6], "optB88-vdW": [6.3, 8.4, 9.9], "spread": [2.8, 2.3, 1.9]}}}, "fastest_reaction_by_r²SCAN+rVV10_at_250_C": {"equation": "BuSH → SBu* + H*, by S–H scission", "doubts": ["Some of these results are doubtful; see the notes after them."], "sort": "scission of its S–H bond", "lengths_at_its_top_Å": {"S–H, parting": 1.67}, "bader_charge_of_the_gas's_atoms_at_its_end_e": -0.68, "vibrations": "calculated", "log10_prefactor_per_second_at_250_C": 13.1, "notes_on_the_results": {"doubts": ["Its reaction energy is that of a lower form of the product, to which no way was calculated."]}}, "other_reactions": [{"equation": "BuSH → SH* + C₄H₉*", "doubts": ["Some of these results are doubtful; see the notes after them."], "notes_on_the_results": {"doubts": ["At 250 °C its product mostly falls back.", "Its reaction energy is that of a lower form of the product, to which no way was calculated."]}}]}, "SiO₂": {"cell": "1.45 nm², 101 atoms before the gas, 1×1 k-points and 540 eV", "whole_molecule": {"held_by": "2 hydrogen bonds between its S and the face's H", "shortest_distances_Å": {"its S to the face's H": 2.17}, "bader_charge_of_the_bound_molecule_e": 0.09, "binding_energy_eV": {"r²SCAN+rVV10": -0.94, "rev-vdW-DF2": -0.9, "optB88-vdW": -1.14, "HSE06-D3(BJ)": -1.03, "ωB97M-V": -0.94, "spread": "0.24 eV (26%)"}, "vibrations": "calculated", "desorption": {"log10_prefactor_per_second_at_250_C": 17.4, "log10_rate_constant_per_second": {"r²SCAN+rVV10": [7.6, 9.5, 10.8], "rev-vdW-DF2": [8.1, 9.9, 11.1], "optB88-vdW": [5.2, 7.5, 9.1], "HSE06-D3(BJ)": [6.5, 8.6, 10.0], "ωB97M-V": [7.6, 9.5, 10.8], "spread": [2.9, 2.4, 2.0]}}}, "fastest_reaction_by_r²SCAN+rVV10_at_250_C": {"equation": "OH* + BuSH → SBu* + H₂O", "sort": "condensation of its S–H with the face's O–H group", "lengths_at_its_top_Å": {"S–H, parting": 1.68, "Si–O, parting": 1.74, "H–O, forming": 1.16, "Si–S, forming": 2.47}, "desorption_barrier_of_the_by_product_eV": {"r²SCAN+rVV10": 0.2, "rev-vdW-DF2": 0.06, "optB88-vdW": 0.13, "HSE06-D3(BJ)": 0.06, "ωB97M-V": 0.17, "spread": "0.14 eV (70%)"}, "vibrations": "calculated", "log10_prefactor_per_second_at_250_C": 11.9}, "other_reactions": [{"equation": "BuSH → SBu* + H*, by S–H scission, opening one of the face's Si–O bonds", "notes_on_the_results": {"doubts": ["At 250 °C its product mostly falls back.", "A path with a saddle 0.12 eV lower was passed over, for its poorer product or its other stages."]}}]}}, "inhibitor_layers": {"Cu(111)": {"form": "a layer of C₄H₉S from BuSH, held by S–Cu bonds (BuSH → C₄H₉S* + ½ H₂)", "molecules_in_the_cell": 9, "molecules_per_nm2": 6.1, "height_Å": 7.9, "bonds_to_the_face": {"S–Cu": {"for_each_molecule": 3.0, "mean_Å": 2.31}}, "share_of_the_face_hidden_from_above": 0.97, "widest_opening_from_above_Å": 0.4, "widest_opening_with_one_missing_Å": 2.2, "energy_of_adding_the_first_eV": {"r²SCAN+rVV10": -1.59, "rev-vdW-DF2": -1.2, "optB88-vdW": -1.23, "spread": "0.39 eV (25%)"}, "loss_by_heat": {"equation": "C₄H₉S* → C₄H₉* + S*", "doubts": ["Some of these results are doubtful; see the notes after them."], "reaction_energy_eV": {"r²SCAN+rVV10": 1.39, "rev-vdW-DF2": 1.29, "optB88-vdW": 1.25, "spread": "0.14 eV (10%)"}, "vibrations": "calculated and estimated", "log10_rate_of_crossing_its_top_per_molecule_per_second": {"r²SCAN+rVV10": [-5.1, -1.6, 0.7], "rev-vdW-DF2": [-3.7, -0.5, 1.7], "optB88-vdW": [-3.4, -0.3, 1.9], "spread": [1.7, 1.3, 1.2]}, "notes_on_the_results": {"doubts": ["By r²SCAN+rVV10 at 250 °C its product mostly falls back, so its rate of crossing is an upper limit on its decomposing by this path.", "In C₄H₉S* → C₄H₉* + S* nothing was followed to the gas. Its products lie where the path ended, which may be far above their lowest places. So the molecule may decompose nearly as fast as it crosses that top."]}}, "loss_by_H₂": {"equation": "C₄H₉S* + H₂ → BuSH + H*", "reaction_energy_with_the_by_product_in_the_gas_eV": {"r²SCAN+rVV10": 1.69, "rev-vdW-DF2": 1.47, "optB88-vdW": 1.7, "spread": "0.23 eV (14%)"}, "the_same_with_the_product_settled_to_a_lower_form_which_the_rates_do_not_use_eV": {"r²SCAN+rVV10": 1.4, "rev-vdW-DF2": 1.22, "optB88-vdW": 1.45, "spread": "0.23 eV (16%)"}, "vibrations": "calculated", "notes_on_the_results": {"doubts": ["This is of H₂'s binding. No bound state of the whole molecule was found."]}}}, "SiO₂": {"form": "a layer of C₄H₉S from BuSH, held by S–Si bonds, in place of some of the face's OH (BuSH + OH* → C₄H₉S* + H₂O)", "molecules_in_the_cell": 5, "molecules_per_nm2": 3.4, "height_Å": 3.5, "bonds_to_the_face": {"S–Si": {"for_each_molecule": 1.0, "mean_Å": 2.11}}, "share_of_the_face_hidden_from_above": 0.94, "widest_opening_from_above_Å": 1.6, "widest_opening_with_one_missing_Å": 2.4, "face's_protons_left_in_the_cell": {"O–H": 1}, "energy_of_adding_the_first_eV": {"r²SCAN+rVV10": 0.24, "rev-vdW-DF2": 0.19, "optB88-vdW": 0.06, "HSE06-D3(BJ)": 0.06, "ωB97M-V": 0.2, "spread": "0.18 eV (75%)"}, "notes_on_the_results": {"doubts": ["By r²SCAN+rVV10 this form wouldn't be taken up in 100 s at 100 Pa and then stay for a second, between 100 and 300 °C, so the layer may not form.", "At 200 °C, with the inhibitor at 100 Pa and what it gives off at 0.1 Pa, this layer's free energy is about 1.7 eV a cell above that of the clean face, by r²SCAN+rVV10 and a lone molecule's thermal terms. So it would fill only with more of the inhibitor, or less of that gas."]}}}, "precursor_on_a_full_layer": {"Cu(111)": {"note": "These take the layer as given, though r²SCAN+rVV10 doesn't show it to stay at 350 °C.", "not_searched": ["The clean face's reaction CCTBA → C₁₂H₉Co₂O₆* + H*, by C–H scission wasn't searched here."], "whole_molecule": {"held_by": "no bond or hydrogen bond, going by distances", "shortest_distances_Å": {"its H to an inhibitor's H": 2.16}, "height_of_its_Co_above_the_undisturbed_layer's_highest_heavy_atom_Å": 3.8, "bader_charge_of_the_bound_molecule_e": -0.13, "binding_energy_eV": {"r²SCAN+rVV10": -0.61, "rev-vdW-DF2": -0.58, "optB88-vdW": -0.88, "spread": "0.30 eV (49%)"}, "vibrations": "estimated", "desorption": {"log10_rate_constant_per_second": {"r²SCAN+rVV10": [12.9, "at once", "at once"], "rev-vdW-DF2": ["at once", "at once", "at once"], "optB88-vdW": [9.7, 11.5, 12.7]}}}, "fastest_reaction_by_r²SCAN+rVV10_at_250_C": {"equation": "CCTBA → Co₂(CO)₅(C₆H₁₀)* + CO*", "doubts": ["Some of these results are doubtful; see the notes after them."], "sort": "scission of its Co–CO bond", "lengths_at_its_top_Å": {"Co–C, parting": 2.41}, "vibrations": "estimated", "log10_prefactor_per_second_at_250_C": 13.9, "notes_on_the_results": {"doubts": ["By r²SCAN+rVV10 at 250 °C its product mostly falls back, so its rate rests on the assumed further step, and would be higher if that is quicker.", "Its saddle wasn't followed down to the reactants and the products.", "Its product has a Co₂CuC₁₂H₁₀O₆ with no bond to the face or the layer. Whether that would stay wasn't calculated.", "The search drew one of the face's own Cu atoms 10.5 Å up, and the energies include that. No barrier to that was calculated.", "The search drew one of the face's own Cu atoms 10.8 Å up in the products, and the energies include that. No barrier to that was calculated."]}}}, "SiO₂": "It wasn't calculated, since this layer isn't shown to stay at any of these temperatures, by any of the methods."}, "precursor_on_a_layer_with_one_molecule_missing": {"Cu(111)": {"note": "These take the layer as given, though r²SCAN+rVV10 doesn't show it to stay at 350 °C.", "not_searched": ["The clean face's reaction CCTBA → C₁₂H₉Co₂O₆* + H*, by C–H scission wasn't searched here."], "whole_molecule": {"held_by": "no bond or hydrogen bond, going by distances", "shortest_distances_Å": {"its O to an inhibitor's H": 2.62}, "height_of_its_Co_above_the_undisturbed_layer's_highest_heavy_atom_Å": 2.6, "bader_charge_of_the_bound_molecule_e": -0.13, "binding_energy_eV": {"r²SCAN+rVV10": -0.66, "rev-vdW-DF2": -0.57, "optB88-vdW": -0.9, "spread": "0.33 eV (50%)"}, "vibrations": "estimated", "desorption": {"log10_rate_constant_per_second": {"r²SCAN+rVV10": [12.4, "at once", "at once"], "rev-vdW-DF2": ["at once", "at once", "at once"], "optB88-vdW": [9.5, 11.3, 12.5]}}}, "other_reactions": [{"equation": "CCTBA → Co₂(CO)₆* + C₆H₁₀*", "doubts": ["Its way in between the inhibitors wasn't followed all the way from the gas, and may have a higher point.", "Some of these results are doubtful; see the notes after them."], "notes_on_the_results": {"doubts": ["At 250 °C its product mostly falls back.", "Its saddle wasn't followed down to the reactants and the products.", "Its product has a Co₂CuC₁₂H₁₀O₆ with no bond to the face or the layer. Whether that would stay wasn't calculated.", "The search moved inhibitors by up to 2.4 Å across the face, and the energies include that. No barrier to those moves was calculated, so the layer may block more than this shows.", "The search drew one of the face's own Cu atoms 9.6 Å up, and the energies include that. No barrier to that was calculated.", "The search drew one of the face's own Cu atoms 9.7 Å up in the products, and the energies include that. No barrier to that was calculated."]}}]}, "SiO₂": "It wasn't calculated, since this layer isn't shown to stay at any of these temperatures, by any of the methods."}, "run_times": {"about": "Measured hours of all the calculations that this pair draws on, most of which other records share. A card is a GPU.", "programs": ["dft", "dft", "PET-MAD-S 1.6.0", "dft-python", "simple-dftd3 1.7"], "r²SCAN+rVV10": {"core_hours": 3975.21}, "rev-vdW-DF2": {"core_hours": 425.99}, "optB88-vdW": {"core_hours": 431.84}, "HSE06-D3(BJ)": {"core_hours": 45.26, "card_hours": 0.09}, "ωB97M-V": {"core_hours": 226.76, "card_hours": 0.15}, "searches, and other runs": {"core_hours": 1405.83, "card_hours": 0.34}}}